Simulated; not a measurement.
{"formula": "Ag3IrO4", "space_group": "P4_122", "property": "Mössbauer parameters", "of": {"nucleus": "193Ir"}, "method": {"name": "r²SCAN", "program": "dft", "known_error": "These runs use the DFT code's usual PAW data, as the ground state did."}, "notes": ["The hyperfine field rests on the calculated magnetic order, leaves out its orbital and dipolar parts, which can be as large, and isn't given as a value. It has hardly been tested at this nucleus, and may be several times off.", "Spin–orbit coupling is left out, which can move the gradients at and beside Ir. In our tests it moved some heavy elements' by next to nothing, and Bi's in Bi₂Se₃ by over half.", "The gradients are those of the magnetic state, whose order, uneven filling of the orbitals or slight distortion can give a site a gradient or an asymmetry that the structure's symmetry forbids.", "The gradient at Ir depends on how its open d shell is filled, which spin–orbit coupling, left out here, can change. In our tests on four salts of Fe with nearly degenerate d orbitals, the splittings were mostly 1.6 to 3 times too large.", "Where the asymmetry is near 1, the signs and Vzz's axis say little.", "The remaining notes are on the crystal's structure and ground state.", "The magnetic orders were compared without spin–orbit coupling, which is strong on Ir, and can change which is lowest.", "r²SCAN can choose the wrong magnetic order, or give one to a crystal that really has none."], "caution": "The crystal's structure or ground state is in some doubt; see the notes after the results.", "values": {"sites": {"Ir": {"isomer_shift_mm_per_s": -0.28, "quadrupole_splitting_mm_per_s": 1.81, "Vzz_1e21_V_per_m2": 10.6, "asymmetry": 0.82, "Vzz_axis": "at right angles to c", "contact_hyperfine_field_T": null}}}, "structure": {"cell": {"a": 7.225, "c": 8.277}, "sites": [["Ag", "4a", 0, 0.186, 0], ["Ag", "4a", 0, 0.7513, 0], ["Ag", "4b", 0.5, 0.7984, 0], ["Ir", "4b", 0.5, 0.2779, 0], ["O", "8d", 0.0852, 0.3122, 0.7404], ["O", "8d", 0.3072, 0.473, 0.9858]], "relaxed_in": "r²SCAN", "starting_structure": "a calculated one from the Alexandria database"}, "ground_state": {"method": "r²SCAN", "program": "dft", "energy_above_hull_meV_per_atom": 54, "magnetic_order": "antiferromagnetic"}, "notes_on_the_results": {"notes": ["The parameters are for atoms at rest. Velocities are for the γ ray of 73 keV. The splitting has the sign of eQVzz, for the ground level's tabulated quadrupole moment Q of +751 mb (Stone, IAEA, INDC(NDS)-0833, 2021).", "At Ir the calculation gives a contact hyperfine field of size 39.6 T.", "By Löwdin's projections in the DFT code, Ir's d orbitals hold 6.83 electrons, and dxy + dx²−y² − (dxz + dyz)/2 − dz² is +0.18, with z along the axis of Vzz. These counts move charge from anions to cations, so they compare only between sites with like neighbours, and to about 0.03 electron. A positive imbalance makes Vzz more positive, but uneven p orbitals, which aren't counted, often outweigh it.", "The isomer shift is against Ir metal, from the density at the nucleus by a straight line that is fitted to the measured shifts of 7 sites. So few sites make the known error itself unsure, and five of them are complex ions, which we calculated in salts of our own choice.", "The remaining notes are on the crystal's structure and ground state.", "Without a U, the gap in r²SCAN of a compound with moments on an open d shell can be several times too narrow.", "We don't give the band gap with spin–orbit coupling, which is in doubt."]}, "run_times": {"this_property": ["r²SCAN single point with electric field gradients (64 atoms, 108 k-points, spin-polarised): 3.3 min on 16 vCPUs (Intel Xeon).", "r²SCAN single point (64 atoms, 108 k-points, spin-polarised): 7.4 min on 16 vCPUs (AMD EPYC).", "Together these used 2.9 vCPU-hours."]}}